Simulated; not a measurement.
{"formula": "Ca5Sb3O", "space_group": "I4/mcm", "property": "optical response and colour of a metal", "method": {"name": "r²SCAN+rVV10", "program": "dft", "known_error": "In our tests on 21 metals, its reflectance near 633 nm missed the measured one by 4 percentage points in the median, but by 19 to 28 in copper, TiN and AuAl₂, and in an earlier test by 38 in VN."}, "notes": ["The spectrum is that of independent particles, without local fields or spin–orbit coupling. The free electrons' damping isn't calculated, but taken as 0.1 eV. The transitions between bands are smeared by 0.1 eV, and their lifetimes, which would smooth peaks and dips, are left out.", "A reflectance is a flat surface's at normal incidence, and the colour is that of its mirror reflection in daylight. They and ε are means over polarisations. The film is free-standing and has that mean ε, and the sunlight is AM1.5G. The sphere is far smaller than the wavelength, and a value for a range is a mean over photon energy. The dip is the lowest clear local minimum from 390 to 750 nm, and its place is only rough.", "The lowest plasmon is taken as the first energy at which ε₁ rises through zero with an ε₂ under 2, or under 5 if that zero is sharp. The strongest peak of energy loss can lie far higher."], "values": {"unscreened_plasma_energy_of_free_electrons_eV": 2.21, "least_unscreened_plasma_energy_over_polarisations_eV": 0.2, "polarisation_of_plasmon_and_onset": "across c", "lowest_plasmon_eV": 0.88, "interband_onset_eV": null, "width_of_clear_window_above_plasmon_eV": 0.13, "reflectance_percent": {"450 nm": 35, "550 nm": 25, "633 nm": 30, "650 nm": 30}, "permittivity_at_633_nm": {"ε1": 8.2, "ε2": 5.0}, "dip_in_reflectance": {"wavelength_nm": 540, "reflectance_percent": 24}, "interband_ε2": {"0.5 eV": 2.6, "0.75 eV": 0.26, "1 eV": 0.74, "1.25 eV": 1.7, "1.5 eV": 2.6, "2 eV": 5.0, "3 eV": 12, "5 eV": 7.5}, "colour_CIELAB": {"L*": 59, "a*": 9, "b*": -11, "C*": 15}, "sunlight_absorbed_by_an_opaque_piece_percent": 69, "daylight_through_a_10_nm_film_percent": 63, "width_of_hyperbolic_range_eV": 0.53, "absorption_of_a_small_sphere_in_water_um2_per_um3": {"400 to 700 nm": 6.4, "700 to 1350 nm": 2.9}, "mean_interband_ε2_from_800_to_2500_nm": 1.3}, "structure": {"cell": {"a": 8.186, "c": 14.391}, "sites": [["Ca", "4c", 0, 0, 0], ["Ca", "16l", 0.1473, 0.6473, 0.153], ["Sb", "4a", 0, 0, 0.25], ["Sb", "8h", 0.3536, 0.8536, 0], ["O", "4b", 0, 0.5, 0.25]], "relaxed_in": "r²SCAN+rVV10", "starting_structure": "a calculated one from the Alexandria database"}, "ground_state": {"method": "r²SCAN+rVV10", "program": "dft", "energy_above_hull_meV_per_atom": 32, "magnetic_order": "none"}, "notes_on_the_results": {"notes": ["The free electrons' plasma energy is 2.21 eV (2.7 across c and 0.2 along c). The plasmon is given for light polarised across c, where the crystal conducts best. With the transitions between bands, the lowest plasmon lies at 0.88 eV, where that polarisation's ε₁ rises through zero and ε₂, with the free electrons' part, is 1.5. By axis, the lowest plasmons are: 0.88 eV across c and none under 8 eV (a zero at 4.54 eV is too damped) along c.", "Up to 8 eV, the mean ε₂ of the transitions between bands has local peaks of 5.0 at 2.0 eV and 17 at 3.2 eV. For light polarised across c, the ε₂ of the transitions between bands is already over 1 at 0.3 eV, the lowest energy that is looked at, so no onset is given. But it falls under 1 higher up. Counting only energies below 5 eV, it stays there longest from 0.62 eV, and that stretch ends at 1.01 eV. It stays under 1 from the plasmon up to 1.01 eV, which is a clear window of 0.13 eV.", "Between 0.5 and 5 eV, a small sphere of it in water absorbs with its most prominent peak at 0.78 eV, where its cross-section for each volume is 33 μm² per μm³ and ε is −3.6 + 1.7i for the polarisation that absorbs most. By 5 eV that cross-section has risen further, to 63. The sphere's plasmon needs ε₁ near −3.5 and a small ε₂.", "From 0.3 eV, the lowest energy that is looked at, to 0.83 eV the crystal is hyperbolic: ε₁ is negative for one polarisation and positive for another, and in both larger in size than ε₂. The loss matters least at 0.64 eV, where ε is −12 + 3.4i across c and 8.9 + 0.44i along c. Its upper end is set by the negative ε₁, and just beyond it ε is −1.3 + 1.5i across c."]}, "run_times": {"this_property": ["r²SCAN+rVV10 single point with independent-particle optics (18 atoms, 147 k-points, 182 empty bands): 16 min on 16 vCPUs (AMD EPYC)."]}}